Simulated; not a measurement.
{"title": "The resistivity that dilute F adds to RuAl", "method": "Plane-wave PAW DFT in our DFT code, at 570 eV with a Fermi–Dirac smearing of 0.1 eV. In a small cell of 64 sites, r²SCAN relaxed each defect from one or more shaken starts with no symmetry, and the lowest end was searched for lower electronic and magnetic states in each functional but LAK, which is run without spin, and only where r²SCAN finds no moment. A moment that gains under 0.01 eV is dropped. That form, and up to two within 0.2 eV of it, were then relaxed with their symmetry held in a large cell of 216 sites at the crystal's own lattice, which chose between them. The resistivity is that of a lone defect in the infinite metal, to all orders in the large cell's self-consistent potential (on 3×3×3 k-points), and is averaged over its equivalent sites and orientations. One at.% is one defect for each 100 of the crystal's atoms. At the Al site, a separate search in that small cell began with the guest in holes beside the empty site, or in the place of an unlike neighbour that had moved onto it. A few of its lowest new ends were further starts, and were ranked in the large cell too. One is taken if it's lower by about 0.02 eV or more. At the Al site, a lower form of another sort, with the guest well off that site or a host atom off its own, is given separately, as a pair. Its gain is from the final runs, while the energies of the next lowest ends are the relaxations', so the two can differ. PBEsol, RPBE and LAK take the same structure, scaled to their own volume of the crystal. It's the cold, dilute limit, with no phonons, clusters or Kondo effect, and with no spin–orbit coupling unless that is named.", "our tests": "In our r²SCAN tests on about ten symmetric defects in six good metals, a denser mesh or a smearing of 0.04 eV changed the resistivity by at most 2%, and a cell of half the size by at most 4% (or 5% for one very weak scatterer). On 28 impurities' places, about twice as many fresh starts of the same kinds found nothing lower by more than about 0.01 eV, but other kinds of start often did. The functionals' spread is no bound on the error. For about 270 defects that have a moment in a nonmagnetic host, a smearing of 0.03 eV in the final runs changed the values by a median 1.5%, but about one value in eight by over 10%. Every guest between the sites also had a separate search, which began with it in a host atom's place. That found a lower form for about one in twelve, all in compounds, and their records give that form or tell of it. About half of all the guests between the sites also had a wider search in VASP, which led to a form lower than ours for about 4% of them, so some of the rest probably have one too. Where H, B, C, N, O, F, P, S, Cl or Ar stands for a host atom, it was also searched from farther off that site. That found a lower form or pair at about one site in five, as their records say. Other guests had that search only in a few roomy hosts. About 600 of the searched sites also had a wider search in VASP, which led to a still lower form or pair at about 4% of them, so some of the rest probably have one too.", "lab check": "This method passed its lab check on elemental metals. The main method differed from the measured residual resistivities of 67 solutes and vacancies, in 12 elemental metals, by 30% on average, where our limit for passing is 35%. The 6 vacancies were off by a factor of 1.6 on average (5 too high), and the 12 solutes in cobalt by a factor of 1.6 on average (11 too low). The worst was a magnetic solute, too low by a factor of 4.9 in r²SCAN, but within a quarter in three other functionals. The main method differed from 6 less certain values, among them Ru's only two, by a factor of 2.3 on average. We found no measurement for Rh, Ir or a compound.", "host": {"formula": "RuAl", "structure": "CsCl type", "space group": "Pm-3m (221)", "a, b and c in r²SCAN, Å": [2.984, 2.984, 2.984]}, "defects": [{"defect": "F between the sites", "the added resistivity in the dilute limit, in µΩ·cm per at.%, as a mean over directions": {"r²SCAN": 13.1, "PBEsol": 12.6, "RPBE": 13.0, "LAK": 13.8}, "the methods' range, as % of their mean": 9, "that resistivity from the small cell, in r²SCAN": {"relaxed": 9.89}, "the relaxed defect, in r²SCAN": {"nearest atoms' distances from it, Å (and those of their sites in the perfect crystal)": ["2 Al at 1.89 (1.70)", "2 Ru at 2.12 (1.64)"], "largest move of a host atom, Å": 0.49, "swelling of the crystal at a fixed number of sites, Å³, from the stress": 15.1, "Bader charge, e": -0.97, "host atoms' median Bader charges, e": {"Ru": -2.12, "Al": 2.12}}, "search": {"starts": 5, "of which ended in this form": 4, "next lowest ends, in r²SCAN": [{"eV higher, in the large cell": 0.1, "nearest atoms": {"Al": 2, "Ru": 4}, "shortest distance, Å": 1.85}]}, "doubts": ["Some of these results are doubtful; see the notes after them."], "notes_on_the_results": {"doubts": ["The small cell's value is 25% lower, so the large one's may not have converged."]}}, {"defect": "F bound to a vacancy on the Ru site", "the added resistivity in the dilute limit, in µΩ·cm per at.%, as a mean over directions": {"r²SCAN": 9.55, "PBEsol": 9.3, "RPBE": 9.54, "LAK": 9.92}, "the methods' range, as % of their mean": 6, "that resistivity from the small cell, in r²SCAN": {"relaxed": 9.28, "with the host's atoms left on their sites": 8.93}, "the relaxed defect, in r²SCAN": {"nearest atoms' distances from it, Å (and those of their sites in the perfect crystal)": ["2 Al at 1.97 (1.89)"], "largest move of a host atom, Å": 0.09, "distance from the site's middle, Å": 0.96, "swelling of the crystal at a fixed number of sites, Å³, from the stress": 3.3, "Bader charge, e": -0.95, "host atoms' median Bader charges, e": {"Ru": -2.12, "Al": 2.12}}, "search": {"starts": 6, "of which ended in this form": 6}}, {"defect": "F on the Al site", "the added resistivity in the dilute limit, in µΩ·cm per at.%, as a mean over directions": {"r²SCAN": 5.93, "PBEsol": 5.45, "RPBE": 5.7, "LAK": 6.69}, "the methods' range, as % of their mean": 21, "that resistivity from the small cell, in r²SCAN": {"relaxed": 6.09, "with the host's atoms left on their sites": 5.35}, "the relaxed defect, in r²SCAN": {"nearest atoms' distances from it, Å (and those of their sites in the perfect crystal)": ["4 Ru at 2.23 (2.29)", "1 Al at 2.54 (2.39)"], "largest move of a host atom, Å": 0.15, "distance from the site's middle, Å": 0.59, "swelling of the crystal at a fixed number of sites, Å³, from the stress": -0.9, "Bader charge, e": -0.68, "host atoms' median Bader charges, e": {"Ru": -2.11, "Al": 2.12}}, "search": {"starts": 6, "of which ended in this form": 6}, "doubts": ["Some of these results are doubtful; see the notes after them."], "notes_on_the_results": {"doubts": ["In r²SCAN it's only metastable, since the same atoms are 1.75 eV lower as a pair: F at a vacancy of Ru, near Ru on the Al site."]}}], "lower pairs": [{"defect": "F at a vacancy of Ru, near Ru on the Al site", "the added resistivity in the dilute limit, in µΩ·cm per at.%, as a mean over directions": {"r²SCAN": 14.4, "PBEsol": 14.6, "RPBE": 14.9}, "its energy less that of F on the Al site, which has the same atoms, eV": {"r²SCAN": -1.75, "PBEsol": -1.59, "RPBE": -1.58}, "that resistivity from the small cell, in r²SCAN": {"relaxed": 14.2}, "the cell's moment, μB": {"r²SCAN": 1.61, "PBEsol": 0, "RPBE": 0}, "the relaxed defect, in r²SCAN": {"nearest atoms' distances from it, Å (and those of their sites in the perfect crystal)": ["1 Al at 1.95 (1.84)", "1 Al at 1.99 (1.90)"], "largest move of a host atom, Å": 2.44, "distance from the site's middle, Å": 3.45, "its distance from the nearest site, which is Ru's, Å": 0.98, "host atoms that moved over 1 Å": ["Ru by 2.44 Å, to 0.15 Å from the nearest site, which is Al's"], "swelling of the crystal at a fixed number of sites, Å³, from the stress": 4.1, "Bader charge, e": -0.95, "host atoms' median Bader charges, e": {"Ru": -2.12, "Al": 2.12}}, "search": {"starts": 7, "of which ended in this form": 1, "next lowest ends, in r²SCAN": [{"eV higher, in the large cell": 1.69, "nearest atoms": {"Ru": 4, "Al": 1}, "shortest distance, Å": 2.23}]}, "doubts": ["Some of these results are doubtful; see the notes after them."], "notes_on_the_results": {"doubts": ["It has a moment only in r²SCAN, and r²SCAN tends to overstate metals' moments."]}}], "where it sits": {"about": "Each place's energy over the lowest one's, in eV, with any host atom that it replaces returned to the crystal. Vibrations are left out, and this doesn't say how much dissolves. Those of the lower pairs that have a displaced host atom are left out of all this, and can be the lowest near a bound. The energies depend on the host's chemical potentials, and are given at the two outer bounds, where one of its own point defects costs nothing. A compound that forms a second phase first can stop an eV or more short of either. A functional is left out if those defects lack it, or if in it they would form by themselves. A place that is lowest at both bounds is lowest at any composition, and otherwise these don't settle it.", "at the bound that is rich in Ru": {"between the sites": {"r²SCAN": 0.92, "PBEsol": 0.86, "RPBE": 0.92}, "bound to a vacancy on the Ru site": {"r²SCAN": 0.0, "PBEsol": 0.0, "RPBE": 0.0}, "on the Al site": {"r²SCAN": 1.66, "PBEsol": 1.36, "RPBE": 1.45}}, "at the bound that is rich in Al": {"between the sites": {"r²SCAN": 1.87, "PBEsol": 1.99, "RPBE": 1.96}, "bound to a vacancy on the Ru site": {"r²SCAN": 0.0, "PBEsol": 0.0, "RPBE": 0.0}, "on the Al site": {"r²SCAN": 3.56, "PBEsol": 3.63, "RPBE": 3.53}}, "halfway between those": {"between the sites": {"r²SCAN": 1.39, "PBEsol": 1.42, "RPBE": 1.44}, "bound to a vacancy on the Ru site": {"r²SCAN": 0.0, "PBEsol": 0.0, "RPBE": 0.0}, "on the Al site": {"r²SCAN": 2.61, "PBEsol": 2.5, "RPBE": 2.49}}}, "series": ["The resistivity of F between the sites in conductors for wiring", "The resistivity of foreign atoms between the sites of RuAl", "The resistivity of F in place of an atom in conductors for wiring", "The resistivity of foreign atoms on the Ru site of RuAl", "The resistivity of foreign atoms on the Al site of RuAl", "The resistivity of F paired with a vacancy or a displaced atom in conductors for wiring"], "structures, in r²SCAN": {"crystal": {"primitive vectors, Å": [[2.9836, 0.0, 0.0], [0.0, 2.9836, 0.0], [0.0, 0.0, 2.9836]], "atoms, Å": ["Ru 0 0 0", "Al 1.4918 1.4918 1.4918"], "supercell, in primitive vectors": [[3, 3, 3], [-3, 3, -3], [-3, -3, 3]]}, "F between the sites": {"place in the crystal, Å": [0.0, 0.676, 1.492], "nearest atoms, from there": ["F 0 0 0", "Al -1.636 0.938 0", "Al 1.636 0.938 0", "Ru 0 -0.793 -1.969", "Ru 0 -0.793 1.969", "Al 1.55 -2.24 0", "Al -1.55 -2.24 0", "Ru 0 2.351 -1.54", "Ru 0 2.351 1.54", "Ru 2.92 -0.686 -1.506", "Ru 2.92 -0.686 1.506", "Ru -2.92 -0.686 -1.506", "Ru -2.92 -0.686 1.506", "Al -1.59 0.924 3.012", "Al 1.59 0.924 3.012", "Al 1.59 0.924 -3.012", "Al -1.59 0.924 -3.012", "Ru 0 -3.618 1.501", "Ru 0 -3.618 -1.501", "Al -1.487 3.812 0", "Al 1.487 3.812 0", "Ru 3.011 2.351 -1.497", "Ru -3.011 2.351 -1.497", "Ru -3.011 2.351 1.497", "Ru 3.011 2.351 1.497"]}, "F bound to a vacancy on the Ru site": {"place in the crystal, Å": [0.0, 0.0, 0.0], "nearest atoms, from there": ["F 0.677 0.677 0", "Al -1.502 -1.502 -1.507", "Al -1.502 -1.502 1.507", "Al 1.535 1.535 1.553", "Al 1.535 1.535 -1.553", "Al 1.532 -1.551 -1.542", "Al -1.551 1.532 1.542", "Al 1.532 -1.551 1.542", "Al -1.551 1.532 -1.542", "Ru -2.962 0.007 0", "Ru 0.007 -2.962 0", "Ru -0.005 -0.005 3.002", "Ru -0.005 -0.005 -3.002", "Ru 3.055 -0.003 0", "Ru -0.003 3.055 0", "Ru -0.003 2.969 -2.964", "Ru 2.969 -0.003 2.964", "Ru 2.969 -0.003 -2.964", "Ru -0.003 2.969 2.964", "Ru -2.973 -2.973 0", "Ru 2.977 -2.981 0", "Ru -2.981 2.977 0", "Ru -0.004 -2.978 2.982", "Ru -0.004 -2.978 -2.982", "Ru -2.978 -0.004 2.982", "Ru -2.978 -0.004 -2.982", "Ru 2.983 2.983 0"]}, "F on the Al site": {"place in the crystal, Å": [1.492, 1.492, 1.492], "nearest atoms, from there": ["F 0 0.591 0", "Ru 1.461 1.428 -1.461", "Ru -1.461 1.428 -1.461", "Ru -1.461 1.428 1.461", "Ru 1.461 1.428 1.461", "Ru 1.468 -1.478 -1.468", "Ru 1.468 -1.478 1.468", "Ru -1.468 -1.478 -1.468", "Ru -1.468 -1.478 1.468", "Al 0 -3.007 0", "Al 3.045 -0.033 0", "Al -3.045 -0.033 0", "Al 0 -0.033 3.045", "Al 0 -0.033 -3.045", "Al 0 3.136 0", "Al 0 2.984 -2.974", "Al 2.974 2.984 0", "Al -2.974 2.984 0", "Al 0 2.984 2.974", "Al 2.983 -0.009 2.983", "Al 2.983 -0.009 -2.983", "Al -2.983 -0.009 2.983", "Al -2.983 -0.009 -2.983", "Al 0 -2.989 2.99", "Al 0 -2.989 -2.99", "Al 2.99 -2.989 0", "Al -2.99 -2.989 0"]}, "F at a vacancy of Ru, near Ru on the Al site": {"place of the site that lost its atom, Å": [1.492, 1.492, 1.492], "nearest atoms, from there": ["Ru 0.092 -0.092 -0.072", "Ru -1.435 1.435 1.435", "Ru 1.499 1.484 -1.489", "Ru -1.484 -1.499 -1.489", "Ru -1.489 1.489 -1.5", "Ru 1.488 -1.488 1.517", "Ru -1.505 -1.498 1.507", "Ru 1.498 1.505 1.507", "Al 0.005 -0.005 -2.976", "Al -2.991 -0.006 -0.005", "Al 0.006 2.991 -0.005", "Al -0.001 0.001 2.998", "Al 2.999 0.048 0.041", "Al -0.048 -2.999 0.041", "F 2.184 -2.184 -1.53", "Al -2.977 2.977 -0.003", "Al -2.982 0.001 2.982", "Al -0.001 2.982 2.982", "Al -0.004 2.992 -2.992", "Al -2.992 0.004 -2.992", "Al 2.995 2.998 0.011", "Al -2.998 -2.995 0.011", "Al -0.014 -3.001 3", "Al 3.001 0.014 3", "Al 3.033 -3.033 0.055", "Al -0.055 -3.028 -3.04", "Al 3.028 0.055 -3.04", "Ru 1.491 -1.491 -4.502", "Ru 4.545 -1.492 -1.494", "Ru 1.492 -4.545 -1.494", "Al 3.037 -3.037 -3.058", "Ru 4.481 -4.481 -1.493"]}}, "run_times": ["r²SCAN relaxation of the perfect crystal in our DFT code (2 atoms): 7 s on 8 vCPUs (AMD EPYC).", "r²SCAN relaxations from several starts, without symmetry, in our DFT code, 4 runs (64 to 65 atoms): 886 to 1,987 s each on 16 vCPUs (AMD EPYC).", "r²SCAN relaxation in our DFT code, 4 runs (216 to 217 atoms): 153 to 656 s each on 16 vCPUs (AMD EPYC).", "r²SCAN search for lower electronic states in our DFT code, 4 runs (64 to 65 atoms): 297 to 935 s each on 16 vCPUs (AMD EPYC).", "PBEsol stresses of the perfect crystal, for its volume, in our DFT code (2 atoms): 9 s on 8 vCPUs (AMD EPYC).", "PBEsol search for lower electronic states in our DFT code, 4 runs (64 to 65 atoms): 123 to 185 s each on 16 vCPUs (AMD EPYC).", "RPBE stresses of the perfect crystal, for its volume, in our DFT code (2 atoms): 11 s on 8 vCPUs (AMD EPYC).", "RPBE search for lower electronic states in our DFT code, 4 runs (64 to 65 atoms): 196 to 314 s each on 16 vCPUs (AMD EPYC, Intel Xeon).", "r²SCAN residual resistivity in our DFT code, 9 runs (64 to 217 atoms): 70 to 469 s each on 16 vCPUs (AMD EPYC, Intel Xeon).", "PBEsol residual resistivity in our DFT code, 4 runs (216 to 217 atoms): 302 to 633 s each on 16 vCPUs (AMD EPYC, Intel Xeon).", "RPBE residual resistivity in our DFT code, 4 runs (216 to 217 atoms): 302 to 807 s each on 16 vCPUs (AMD EPYC, Intel Xeon).", "LAK stresses of the perfect crystal, for its volume, in our DFT code (2 atoms): 10 s on 8 vCPUs (AMD EPYC).", "LAK residual resistivity in our DFT code, in which at least one calculation stopped for want of memory: 286 s on 16 vCPUs (AMD EPYC).", "LAK residual resistivity in our DFT code (217 atoms): 31 s on one H200.", "r²SCAN single point on the perfect supercell in our DFT code, 2 runs (64 to 216 atoms): 7 to 19 s each on 16 vCPUs (AMD EPYC).", "PBEsol single point on the perfect supercell in our DFT code (216 atoms): 16 s on 16 vCPUs (AMD EPYC).", "RPBE single point on the perfect supercell in our DFT code (216 atoms): 19 s on 16 vCPUs (AMD EPYC).", "r²SCAN stresses of the perfect crystal, for its volume, in our DFT code (2 atoms): 10 s on 8 vCPUs (AMD EPYC).", "LAK residual resistivity in our DFT code, 2 runs (216 atoms): 438 to 468 s each on 16 vCPUs (AMD EPYC).", "r²SCAN relaxation in our DFT code, in which at least one calculation stopped for want of memory: 885 s on 16 vCPUs (AMD EPYC).", "r²SCAN relaxation in our DFT code (216 atoms): 43 s on one H100.", "r²SCAN residual resistivity in our DFT code, in which at least one calculation stopped for want of memory: 299 s on 16 vCPUs (AMD EPYC).", "r²SCAN residual resistivity in our DFT code (216 atoms): 50 s on one H100."]}